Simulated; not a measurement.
{"formula": "Cr2AlC", "space_group": "R-3m", "property": "altermagnetism and spin splitting", "method": {"name": "r²SCAN", "program": "dft", "known_error": "Its classing of a given order agreed with a second analysis for all 137 antiferromagnets in our tests, so it is as sure as the calculated order and structure."}, "notes": ["In the calculated order, spins are opposed in all of the Cr–Cr pairs at 2.71 Å and in none at 2.92 Å. The real crystal's pattern can be another.", "The remaining notes are on the crystal's structure and ground state.", "r²SCAN puts the magnetic metals Cr, Fe and Co too low in energy beside many of their compounds, so one that has been made can seem unstable, most of all where that element is among its competing phases.", "r²SCAN can give a metal moments that are too large, or that the real one lacks, and can choose the wrong order."], "caution": "The crystal's structure or ground state is in some doubt; see the notes after the results.", "structure": {"cell": {"a": 2.922, "c": 19.261}, "sites": [["Cr", "6c", 0, 0, 0.2218], ["Al", "3a", 0, 0, 0], ["C", "3b", 0, 0, 0.5]], "relaxed_in": "r²SCAN", "starting_structure": "a calculated one from the Alexandria database"}, "values": {"is_altermagnet": false, "largest_spin_moment_within_a_sphere_μB": 1.75}, "ground_state": {"method": "r²SCAN", "program": "dft", "energy_above_hull_meV_per_atom": 55, "magnetic_order": "antiferromagnetic"}, "notes_on_the_results": {"notes": ["It isn't an altermagnet, since a translation takes one spin's atoms to the other's, which makes the two spins' bands the same at every k-point. None of the orders that were searched is one.", "The remaining notes are on the crystal's structure and ground state.", "The crystal lies 55 meV per atom above another structure of this formula, one from the Materials Project in space group P6_3/mmc."]}}